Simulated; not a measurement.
{"formula": "La7Co2In3", "space_group": "Cmmm", "property": "relaxed structure and formation energy", "method": {"name": "r²SCAN", "program": "dft", "known_error": "On alloys and other crystals with few anions or none in our tests, it missed measured formation enthalpies by 0.05 eV per atom and volumes by 1.5% on average. Its competing phases and elements may have used any of our builds. Put on one zero, their energies agreed within 0.13 meV per atom in nine of ten, but about one magnetic run in fifty ended in another state."}, "notes": ["A learned potential took the relaxation's first steps, and DFT finished it. No distortion of lower symmetry was looked for, except any that an order of spins or orbitals brings, so the crystal may be unstable against one.", "The hull is built from a list of measured and predicted phases of these elements, in the same method. Most of those were relaxed by a learned potential and then loosely by DFT, which in a few left the potential's cell as it was.", "In our tests the cohesive energies of 22 transition metals missed by 0.4 eV per atom on average, and a compound carries its elements' errors in proportion.", "The states at the Fermi level are averaged over about 0.1 eV.", "A label such as La1 counts that element's sites, in the structure's order.", "The formation energy is relative to double hcp La, ferromagnetic fcc Co (lower in r²SCAN than its usual form) and tetragonal In.", "Our list of phases has no other structure of this formula, so none was compared.", "r²SCAN puts the magnetic metals Cr, Fe and Co too low in energy beside many of their compounds, so one that has been made can seem unstable, most of all where that element is among its competing phases. In our tests, the formation energies of CoSb, Co₂P, Zr₂Co, HfCo₂, FeGe, FeSi and Cr₃Si lay about 0.1 to 0.2 eV per atom above measured ones, but those of Pt's alloys with Cr or Fe (CrPt₃, FePt, FePt₃ and Fe₃Pt) lay about as far below."], "values": {"formation_energy_eV_per_atom": -0.34, "energy_above_hull_meV_per_atom": 55, "cohesive_energy_eV_per_atom": 4.02, "band_gap_eV": 0.0, "states_at_fermi_level_per_eV_per_atom": 0.71, "unenhanced_sommerfeld_coefficient_mJ_per_K2_per_mol_of_atoms": 1.68, "density_g_per_cm3": 6.64, "volume_Å3_per_atom": 29.88, "magnetic_order": "none", "dimensions_of_bonding": 3, "is_polar": false, "nearest_neighbours_Å": {"La–Co": 2.57, "In–In": 3.46, "La–In": 3.47}, "neighbours": {"La1, La3 and La4": "2 Co at 2.57 to 2.70 Å (174 to 180° apart), 8 La at 3.68 to 3.95 Å and 4 In at 3.63 to 3.86 Å", "La2": "1 Co at 2.80 Å, 6 La (2 at 3.39, 2 at 3.79 and 2 at 3.95 Å) and 6 In (2 at 3.47 and 4 at 3.69 Å)", "Co": "6 La at 2.57 to 2.80 Å [octahedron, angles 87 to 93°]", "In1": "12 La (4 at 3.63, 4 at 3.69 and 4 at 3.78 Å) [cuboctahedron]", "In2": "2 In at 3.46 Å and 10 La at 3.47 to 3.86 Å [cuboctahedron]"}, "lowest_mixture_of_other_formulas": [{"formula": "La8CoIn3", "space_group": "P6_3mc", "share_of_atoms": 0.667, "formation_energy_eV_per_atom": -0.41, "structure_is_by_analogy": true}, {"formula": "La5In3", "space_group": "I4/mcm", "share_of_atoms": 0.222, "formation_energy_eV_per_atom": -0.547, "structure_is_by_analogy": true}, {"formula": "Co", "share_of_atoms": 0.111}], "energy_above_that_mixture_meV_per_atom": 55}, "structure": {"cell": {"a": 5.146, "b": 26.375, "c": 5.284}, "sites": [["La", "2a", 0, 0, 0], ["La", "4i", 0, 0.2083, 0], ["La", "4i", 0, 0.3974, 0], ["La", "4j", 0, 0.0969, 0.5], ["Co", "4i", 0, 0.1022, 0], ["In", "2c", 0.5, 0, 0.5], ["In", "4j", 0, 0.2938, 0.5]], "relaxed_in": "r²SCAN", "before_relaxation": {"source": "a calculated one from the Alexandria database", "space_group": "Cmmm", "cell": {"a": 5.229, "b": 26.112, "c": 5.296}, "sites": [["La", "2a", 0, 0, 0], ["La", "4i", 0, 0.2094, 0], ["La", "4i", 0, 0.3967, 0], ["La", "4j", 0, 0.0982, 0.5], ["Co", "4i", 0, 0.103, 0], ["In", "2c", 0.5, 0, 0.5], ["In", "4j", 0, 0.296, 0.5]]}}, "notes_on_the_results": {"notes": ["The relaxed crystal is itself among the listed phases, one from Alexandria.", "No lower state came from starting with parallel or opposed spins."]}, "run_times": {"relaxation_and_ground_state": ["The learned potential PET-OMat, first guess at the structure, which DFT may not use (12 atoms): 7 s on 4 vCPUs (Intel Xeon).", "r²SCAN single point (12 atoms, 36 k-points, spin-polarised): 4 s on one H100 GPU.", "r²SCAN single point (12 atoms, 240 k-points): 64 s on 4 vCPUs (Intel Xeon 6975P-C).", "r²SCAN relaxation (12 atoms, 100 k-points, 6 steps): 37 s on 4 vCPUs (AMD EPYC 9R45).", "r²SCAN single point, 9 runs (12 atoms, 160 k-points, spin-polarised, light settings): 17 to 31 s each on 16 vCPUs (AMD EPYC), summing to 3.5 min.", "r²SCAN single point (12 atoms, 160 k-points, light settings): 22 s on 4 vCPUs (AMD EPYC).", "r²SCAN single point with band energies (12 atoms, 160 k-points, bands at 125 k-points): 88 s on 4 vCPUs (Intel Xeon 6975P-C).", "Together these used 70 vCPU-minutes and 4 s of an H100."]}}